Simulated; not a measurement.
{"formula": "KCd2AcF8", "space_group": "I-4m2", "property": "effective masses", "method": {"name": "r²SCAN without spin–orbit coupling or phonons, as the bare bands' conductivity masses, averaged over each edge's carriers at 300 K", "program": "The DFT code and BoltzTraP2 26.3.1"}, "notes": ["A carrier's mass is the harmonic mean over directions.", "The distance to the next band is the least at one k-point, among the states within 0.1 eV of the edge.", "Spin–orbit coupling on its heavy atoms can change the masses markedly.", "Coordinates of k are in the reciprocal axes of the conventional cell.", "The remaining notes are on the crystal's structure and ground state.", "The gap of a halide in r²SCAN is typically 25 to 35% too narrow, by our tests."], "caution": "Some of these results are doubtful; see the notes after them.", "structure": {"cell": {"a": 5.729, "c": 11.183}, "sites": [["K", "2a", 0, 0, 0], ["Cd", "2b", 0, 0, 0.5], ["Cd", "2c", 0, 0.5, 0.25], ["Ac", "2d", 0, 0.5, 0.75], ["F", "16j", 0.2251, 0.2417, 0.3714]], "relaxed_in": "r²SCAN", "starting_structure": "a calculated one from the Alexandria database"}, "values": {"electron_mass_mₑ": 0.53, "electron_masses_by_direction_mₑ": {"in the ab plane": 0.54, "along c": 0.52}, "electron_density_of_states_mass_mₑ": 0.53, "effective_density_of_conduction_states_at_300_K_per_cm3": 9.6e+18, "conduction_bottom_at": "Γ", "distance_to_the_next_conduction_band_eV": 3.1, "hole_mass_mₑ": 5.1, "hole_masses_by_direction_mₑ": {"in the ab plane": 4.9, "along c": 5.5}, "hole_density_of_states_mass_mₑ": 13, "effective_density_of_valence_states_at_300_K_per_cm3": 1.1e+21, "valence_top_at": "near k = (0.28, 0, 1)", "distance_to_the_next_valence_band_eV": 0.0}, "ground_state": {"method": "r²SCAN", "program": "dft", "energy_above_hull_meV_per_atom": 63, "magnetic_order": "none"}, "notes_on_the_results": {"on_the_method": {"known_error": "We have no test on bands as narrow as its holes', whose masses depend strongly on the functional, and whose real carriers often hop as small polarons, while in our tests the electrons' masses of 12 semiconductors were 8% off HSE06's."}}, "run_times": {"this_property": ["r²SCAN single point with band energies, 2 runs (12 atoms, 75 k-points): 14 s (bands at 1 k-point) and 33 s (bands at 38 k-points) on 4 vCPUs (Intel Xeon).", "r²SCAN single point with band energies, 4 runs (12 atoms, 75 k-points): from 17 s (bands at 110 k-points) to 50 s (bands at 320 k-points) on 16 vCPUs (Intel Xeon), summing to 2.3 min.", "BoltzTraP2, band interpolation and Boltzmann transport (12 atoms, 9 bands, 312 irreducible k-points): 7 s on 4 vCPUs (AMD EPYC).", "Together these used 41 vCPU-minutes."]}}